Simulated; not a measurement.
{"formula": "K2LiPuCl5", "space_group": "Cmc2_1", "property": "magnetic ground state among collinear orders", "method": {"name": "r²SCAN+U (U = 1 eV on Pu)", "program": "dft", "known_error": "Our tests don't give its error for the magnetic order of a compound of Np or Pu, and it can choose the wrong order, or give one to a crystal that really has none."}, "notes": ["The moments are spins alone, and a site's is that within a sphere whose radius is about 0.4 of its atom's shortest bond.", "The values with spin–orbit coupling rest on a further run, with no atom moved and the spins started along c. All the others leave it out. A small change in an actinide's spin doesn't show that the coupling matters little.", "In our tests, r²SCAN+U put plutonium's dihalides, Pu₂Cl₅ and Pu₂Br₅ 40 to 110 meV per atom below mixtures of the metal and the trihalide. That is doubtful, since a study of the phase diagram of Pu and PuCl₃ found no lower chloride (Los Alamos report LADC-5728).", "The moments on plutonium are the spins alone, without the orbital moment, which opposes the spin and is usually as large or larger. The real moments on plutonium, and their order, may be quite different, or they may vanish. With five 5f electrons plutonium's real moment is about 1 μB at most, and with six it is zero, so a larger spin here doesn't mean a larger real moment.", "The ground state's two gaps alone don't show whether spin–orbit coupling has inverted the bands.", "With spin–orbit coupling a gap in r²SCAN+U is usually too narrow, unless the bands are inverted, so it needn't be nearer the real one than the gap without."], "caution": "Some of these results are doubtful; see the notes after them.", "values": {"magnetic_order": "ferromagnetic", "kind_of_order_is_decided_in_this_method": false, "net_moment_μB_per_formula_unit": 6.0, "magnetisation_T": 0.28, "site_moments_μB": {"Pu": 5.44}, "with_spin_orbit": {"sizes_of_spin_moments_μB": {"Pu": 5.27}, "net_spin_moment_μB_per_formula_unit": 5.86}, "without_it_on_the_same_k_points": {"sizes_of_spin_moments_μB": {"Pu": 5.45}, "net_spin_moment_μB_per_formula_unit": 6.0}, "list_of_orders": [{"order": "parallel spins", "energy_meV_per_magnetic_atom": 0}, {"order": "spins opposed in none of the Pu–Pu pairs at 4.23 Å, none at 7.20 Å and all at 9.16 Å", "energy_meV_per_magnetic_atom": 0.1}, {"order": "spins opposed in none of the Pu–Pu pairs at 4.23 Å, half at 7.20 Å and none at 9.16 Å", "energy_meV_per_magnetic_atom": 0.2}, {"order": "spins opposed in none of the Pu–Pu pairs at 4.23 Å, half at 7.20 Å and all at 9.16 Å", "energy_meV_per_magnetic_atom": 0.3}, {"order": "spins opposed in all of the Pu–Pu pairs at 4.23 Å, half at 7.20 Å and half at 9.16 Å", "energy_meV_per_magnetic_atom": 28}]}, "structure": {"cell": {"a": 4.234, "b": 17.824, "c": 13.231}, "sites": [["K", "4a", 0, 0.1003, 0], ["K", "4a", 0, 0.1278, 0.3448], ["Li", "4a", 0, 0.4572, 0.2547], ["Pu", "4a", 0, 0.1968, 0.6488], ["Cl", "4a", 0, 0.0355, 0.672], ["Cl", "4a", 0, 0.2879, 1.0025], ["Cl", "4a", 0, 0.3196, 0.2974], ["Cl", "4a", 0, 0.354, 0.6698], ["Cl", "4a", 0, 0.4904, 0.9115]], "relaxed_in": "r²SCAN+U (U = 1 eV on Pu)", "starting_structure": "a calculated one from the Alexandria database"}, "ground_state": {"method": "r²SCAN+U", "program": "dft", "energy_above_hull_meV_per_atom": 13}, "notes_on_the_results": {"notes": ["By their coarse meshes of k-points, the list's energies can be several meV off.", "The lowest calculated mixture of competing phases rests on the fitted energy of Pu, with which that metal's compounds can be off by 1 eV for each of its atoms. Alloys and other metal-rich compounds of Pu are left out in r²SCAN+U, and one of them might lower the mixture.", "The magnetic order is undecided, since the lowest states are too close to rank with confidence. One of them has opposed spins and no net moment, and the values are for another.", "This is the lowest state found from eight collinear starts. The list's distances and energies, per Pu, are from rougher runs with fewer k-points, on the structure relaxed from parallel spins. With the full k-points, and relaxed only where that promised a gain, the best other state lies 0.1 meV per Pu higher. In the rougher runs, an opposed order at +0.5 meV per Pu has a gap in r²SCAN+U that is 0.15 eV wider than parallel spins'. The list leaves out further states, from +0.5 up.", "The electrons with a U may settle in several states, and this is the lowest that a search found in this cell."]}}